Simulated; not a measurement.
{"formula": "Ir", "space_group": "P6_3/mmc", "property": "plasma frequency and Fermi velocity", "method": {"name": "r²SCAN", "program": "The DFT code and BoltzTraP2 26.3.1", "known_error": "In our tests on 28 metals, its plasma frequencies missed the measured ones by 13% in the median and were mostly too high, most of all in the magnets Fe and FeSn, at 1.7 and 2.6 times the measured."}, "notes": ["BoltzTraP2 interpolated the bands from 305 irreducible k-points. The sums over the Fermi surface are at 300 K, without spin–orbit coupling. The plasma frequency is Drude's, unscreened. All electrons are taken to have one mean free path λ, which isn't calculated. Correlations that make electrons heavier are left out."], "caution": "The crystal's structure or ground state is in some doubt; see the notes after the results.", "values": {"plasma_frequency_eV": 8.92, "rms_fermi_velocity_1e5_m_per_s": 6.8, "resistivity_times_mean_free_path_1e-16_ohm_m2": 4.43, "lowest_plasma_frequency_eV": 8.82, "highest_plasma_frequency_eV": 8.97, "resistivity_times_mean_free_path_along_best_axis_1e-16_ohm_m2": 4.16, "resistivity_times_mean_free_path_along_worst_axis_1e-16_ohm_m2": 4.57}, "measured": ["Measured on Ir (Fm-3m): product of resistivity and mean free path 3.8 10⁻¹⁶ Ω m² (film, 295 K, by Fuchs' model, Fuchs-Sondheimer fit of resistivity against thickness)."], "structure": {"cell": {"a": 2.721, "c": 8.878}, "sites": [["Ir", "2a", 0, 0, 0], ["Ir", "2c", "1/3", "2/3", 0.25]], "relaxed_in": "r²SCAN", "starting_structure": "a calculated one from the Open Quantum Materials Database"}, "ground_state": {"method": "r²SCAN", "program": "dft", "energy_above_hull_meV_per_atom": 40, "magnetic_order": "none"}, "notes_on_the_results": {"notes": ["The plasma frequency is 8.97 eV in the ab plane and 8.82 along c, with a root mean square of 8.92. On their own k-mesh, these sums have 0.94 states per eV and atom at the Fermi level.", "The resistivity times λ is 4.57 × 10⁻¹⁶ Ω m² in the ab plane and 4.16 along c, with a harmonic mean of 4.43.", "The remaining notes are on the crystal's structure and ground state.", "Another structure of this formula, a measured one (COD 9008470) in space group Fm-3m, lies 40 meV per atom below the crystal."]}, "run_times": {"this_property": ["r²SCAN single point with band energies, 3 runs (4 atoms, 980 k-points): from 9 s (bands at 132 k-points) to 12 s (bands at 320 k-points) on 4 vCPUs (AMD EPYC), summing to 31 s.", "BoltzTraP2, band interpolation and Boltzmann transport, 2 runs (4 atoms, 11 bands): 19 s (132 irreducible k-points) and 20 s (305 irreducible k-points) on 4 vCPUs (Intel Xeon).", "Together these used 4.7 vCPU-minutes."]}}